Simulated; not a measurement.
{"defect": "interstitial H", "place": "2.1 Å into the bixbyite In₂O₃ from interface 1, bixbyite In₂O₃(001) under amorphous Al₂O₃", "stack": "amorphous Al₂O₃ on bixbyite In₂O₃(001)", "series": ["interstitial H in a stack of amorphous Al₂O₃ on bixbyite In₂O₃(001), by its depth at interface 1, bixbyite In₂O₃(001) under amorphous Al₂O₃"], "model": "The clean cell has 230 atoms and is 10.2 × 10.2 Å in the plane. It repeats 15 Å of bixbyite In₂O₃ and 12 Å of amorphous Al₂O₃, with no vacuum. The periodic stack has 15 Å of bixbyite In₂O₃(001), at its own lattice, and 12 Å of amorphous Al₂O₃, with two abrupt interfaces and no hydrogen. The glass was melted and quenched between the crystal's faces, with springs to keep the crystal whole, on the learned potential NEP89, and then annealed on the learned potential PET-MAD, while a restraint kept the layers from polarising along the normal. This one was chosen from 8 that r²SCAN relaxed, by their energies, gaps, built-in fields and odd coordinations. r²SCAN aged it by keeping whichever of 140 local disturbances lowered it, and relaxed its atoms and its period. It is one model of many possible local structures. The disorder of so small a cell leaves a built-in field of about 0.5 V/nm in the film, in HSE06, which shifts its levels with depth.", "method": "Plane-wave PAW DFT in our DFT code, with waves that fade out about a cutoff of 510 eV and end at 561, the one k-point (¼, ¼, ¼) and 0.01 eV of Gaussian smearing. The meta-GGA r²SCAN and the screened hybrid HSE06 each relaxed all the atoms, at a fixed lattice. The learned potential PET-MAD, which knows no charge, relaxed 70 starts near this site and proposed 31 forms. Rough neutral single points, and then the relaxed states' orbitals, suggested which charges could be stable with the Fermi level between about -0.2 and 4.2 eV on HSE06's scale below. No charge past ±4 was tried, nor past ±2 in a cell that differs from the clean one only by an O atom or an added H. r²SCAN relaxed the likeliest forms, and some that were built by rule, with the charge +1, 0 or −1. In each charge that it held, it also relaxed any new form among the lowest two that another learned potential found from those forms and 32 or more distortions. That search had two rounds, whose starts and forms are counted together, repeats included. The second had more and other distortions, and handed up to twice as many forms to r²SCAN. HSE06 relaxed the lowest of them and further starts, with the charge +1, 0 or −1. Each charge's lowest state was then solved again, in every functional, with a free spin and a search for lower electronic states. A charge counts only if it stays at the defect. Its periodic images are removed by this study's own solution of Komsa and Pasquarello's model, with a Gaussian charge and a fitted dipole between layers of calculated permittivity, lined up at the far atoms. As a check, HSE06 relaxed each state again in a cell of twice the area, without that search. A layer's band edges are calculated apart, in the same functional on a k-mesh, and lined up by the potential at its inner atoms. They are the bulk material's, and lack a thin layer's confinement, though a monolayer's are those of the lone sheet. A crystal's have r²SCAN's shift from spin–orbit coupling, which nothing else has, and a glass's lie in the tails of its bands. No energy has vibrations or temperature.", "known_errors": "Against 10 measured levels of dangling bonds at Si and SiC under SiO₂, HSE06 was 0.58 eV off on average (28% of the gap). That failed our check, as it did no better between like cases than predicting no change. On Si its +1/0 levels were on average 0.31 eV too low (28%), and its 0/−1 levels 0.13 eV too high (12%). On SiC those of a C adatom over a second-layer C, which may not be the measured centre, were 2.01 eV too high (62%). Against 46 measured levels of main-group defects in bulk crystals, placed in the middle of such stacks' channels, HSE06 gave a value for 43, and was 0.13 eV off on average (7% of the gap). That missed our marks, but beat predicting no change between like cases. Against 24 measured levels of transition metals placed likewise, HSE06 was 0.18 eV off on average (13% of the gap). That passed our check. Against 9 measured levels in insulators, which are less surely assigned, HSE06 gave a value for 7, and was 0.54 eV off on average (8% of the insulator's calculated gap), mostly too low. That missed our marks, but beat predicting no change between like cases. Against 36 measured valence offsets at insulators, HSE06 was 0.73 eV off on average (36% of their size), mostly too low. That missed our marks, but beat predicting no change between like cases. HSE06's isotropic hyperfine couplings were a median of 22% from 9 measured ones. That missed our marks, but beat predicting no change between like cases. A 4×4 k-mesh moved r²SCAN's formation energies of seven defects by up to 0.03 eV (about 1%) in a stack on Si that is 12 Å wide, and a Si vacancy's by 0.18 eV (about 5%) in one of 11 Å. The search for forms had one round unless the method says two, and it can miss a lower one, above all in a glass. After one round, a harder search put some charge over 0.1 eV lower in r²SCAN in 18 of 70 random defects, by 0.55 eV on average (19% of those formation energies) and up to 1.3. After two, a third round did so in 8 of 50 others, by 0.47 eV on average (23% of those formation energies) and up to 1.0. A state with fewer than two unpaired electrons had our DFT code's light search for lower electronic states, and its standard one lowered none of 180 such states. In 139 defects, VASP's r²SCAN levels on the same structures differed by 0.02 eV on average (0.8% of the first layer's HSE06 gap).", "notes": ["In a cell of twice the area, charge −1 relaxed to other bonds, which is part of its change there.", "In charge +1 it lies 0.6 Å into the amorphous Al₂O₃ from interface 1, bixbyite In₂O₃(001) under amorphous Al₂O₃.", "At a level outside the gap of bixbyite In₂O₃, one of the two charges would in time give its carrier to those bands. It stays at the defect here, since this thin cell's gap is wider or its own atoms hold it."], "conventions": "Edges, levels and orbitals count from each functional's own valence edge of bixbyite In₂O₃, where that layer comes nearest to the defect. A formation energy has the Fermi level there, and exchanges atoms with H₂ molecules. Atoms keep their numbers in the clean stack. The near atoms' places count from the defect's centre, with z across the layers. Each is at its periodic image nearest that, so a bond may cross the cell's edge. An IAO charge is an atom's charge in our DFT code's intrinsic atomic orbitals. A distortion includes any shift of whole layers against each other, which so small a cell can exaggerate.", "band_edges_eV": {"HSE06": {"bixbyite In₂O₃": {"valence": 0.0, "conduction": 2.6}, "amorphous Al₂O₃": {"valence": -0.15, "conduction": 5.29}}, "HISS": {"bixbyite In₂O₃": {"valence": 0.0, "conduction": 3.55}, "amorphous Al₂O₃": {"valence": -0.23, "conduction": 6.27}}, "TASK": {"bixbyite In₂O₃": {"valence": 0.0, "conduction": 2.67}, "amorphous Al₂O₃": {"valence": -0.11, "conduction": 6.01}}, "r²SCAN": {"bixbyite In₂O₃": {"valence": 0.0, "conduction": 1.67}, "amorphous Al₂O₃": {"valence": -0.03, "conduction": 4.34}}, "G₀W₀ from HSE06, in the bulk crystal, on HSE06's scale, with no like correction to the defect's levels": {"known_error": "G₀W₀'s edges aren't shown to be better than the hybrids'. It has no vertex terms or vibrations, its gap of Si is 1.41 eV, or 26% over the 1.12 measured at room temperature, and a start from r²SCAN made seven crystals' gaps 6 to 15% narrower.", "bixbyite In₂O₃": {"valence": -0.86, "conduction": 2.54}}}, "lowest held charges as the Fermi level rises through the gap of bixbyite In₂O₃": {"HSE06": ["+1"], "HISS": ["+1"], "TASK": ["+1"], "r²SCAN": ["+1"]}, "charge_transition_levels": [{"charges": "+1/0", "eV": {"HSE06": 5.43, "HISS": 6.08, "TASK": 4.79, "r²SCAN": 4.41}, "against bixbyite In₂O₃": {"over the conduction edge": ["HSE06", "HISS", "TASK", "r²SCAN"]}, "in_HSE06": {"both_charges_can_be_the_lowest": false, "mass_weighted_distortion_angstrom_root_u": 5.4, "note": "The two charges differ in their bonds, so the distortion and any relaxation energy include that rebonding, which may have a barrier.", "from the edges of bixbyite In₂O₃, eV": {"over_valence": 5.43, "under_conduction": -2.83}, "from the edges of amorphous Al₂O₃, eV": {"over_valence": 5.59, "under_conduction": -0.15}, "eV in a cell of twice the area": 5.43}}, {"charges": "+1/−1", "eV": {"HSE06": 3.81, "HISS": 4.38, "TASK": 3.16, "r²SCAN": 2.96}, "against bixbyite In₂O₃": {"over the conduction edge": ["HSE06", "HISS", "TASK", "r²SCAN"]}, "in_HSE06": {"both_charges_can_be_the_lowest": true, "mass_weighted_distortion_angstrom_root_u": 9.3, "note": "The two charges differ in their bonds, so the distortion and any relaxation energy include that rebonding, which may have a barrier.", "from the edges of bixbyite In₂O₃, eV": {"over_valence": 3.81, "under_conduction": -1.21}, "from the edges of amorphous Al₂O₃, eV": {"over_valence": 3.96, "under_conduction": 1.48}, "eV in a cell of twice the area": 3.78}}, {"charges": "0/−1", "eV": {"HSE06": 2.18, "HISS": 2.67, "TASK": 1.53, "r²SCAN": 1.5}, "against bixbyite In₂O₃": {"in the gap": ["HSE06", "HISS", "TASK", "r²SCAN"]}, "in_HSE06": {"both_charges_can_be_the_lowest": false, "mass_weighted_distortion_angstrom_root_u": 7.5, "note": "The two charges differ in their bonds, so the distortion and any relaxation energy include that rebonding, which may have a barrier.", "from the edges of bixbyite In₂O₃, eV": {"over_valence": 2.18, "under_conduction": 0.42}, "from the edges of amorphous Al₂O₃, eV": {"over_valence": 2.33, "under_conduction": 3.1}, "at the fixed atoms of charge 0": {"vertical_level_eV": 3.32, "relaxation_energy_eV": 1.13}, "at the fixed atoms of charge −1": {"vertical_level_eV": 0.94, "relaxation_energy_eV": 1.25}, "eV in a cell of twice the area": 2.14}}], "U = E(q+1) + E(q−1) − 2E(q), in eV, by q": {"0": {"HSE06": -3.25, "HISS": -3.41, "TASK": -3.26, "r²SCAN": -2.91}}, "charge_states": [{"charge": "+1", "formation_energy_eV": {"HSE06": -2.88, "HISS": -3.48, "r²SCAN": -2.03}, "in_HSE06": {"net_spin_moment_mu_B": 0, "atoms": [{"atom": "H231", "bonds_angstrom": {"O219": 0.976}, "iao_charge": 0.36}, {"atom": "In47", "bonds_angstrom": {"O99": 2.058, "O98": 2.072, "O205": 2.077, "O216": 2.151, "O118": 2.383}, "iao_charge": 1.25, "iao_charge_in_the_clean_stack": 1.26}, {"atom": "O219", "bonds_angstrom": {"H231": 0.976, "Al160": 1.793, "In43": 2.224}, "bond_angles_degrees": [104.4, 115.4, 133.6], "iao_charge": -0.76, "iao_charge_in_the_clean_stack": -0.87}], "new_bonds_angstrom": {"O219–H231": 0.98}, "broken_bonds_angstrom": {"In47–O219": 2.63}, "largest_move_of_a_host_atom_angstrom": {"within 5 Å": 0.24, "beyond": 0.09}, "included_correction_for_periodic_images_eV": 0.08, "near_atoms_angstrom": {"O99": [0.52, 2.07, -0.38], "In47": [1.56, 1.06, 1.08], "O86": [-2.1, -0.32, -0.74], "In35": [-1.01, 1.25, -1.68], "In45": [-1.33, -1.67, 0.93], "O118": [0.74, -0.81, 2.29], "O104": [0.2, -2.54, -0.25], "O98": [2.55, -0.25, -0.18], "O84": [0.15, -0.29, -2.59], "In33": [1.55, -1.65, -1.62], "O216": [-0.09, 1.71, 2.3], "O194": [-2.35, -0.15, 1.9], "O102": [-2.2, 2.52, -0.22], "Al127": [-0.09, 0.35, 3.39], "H231": [2.29, -0.47, 2.72], "In42": [-3.47, 0.9, 0.5], "In44": [-0.73, 3.41, 1.01], "O219": [3.24, -0.3, 2.57], "O205": [2.71, 2.56, 1.96], "In43": [3.81, -1.72, 0.96], "Al160": [4.12, 0.4, 3.97]}}, "change of HSE06's formation energy in a cell of twice the area, eV": 0.0, "higher_forms_without_the_electronic_search": {"r²SCAN": [{"eV_higher": 0.27, "net_spin_moment_mu_B": 0, "new_bonds_angstrom": {"O115–Al130": 1.89, "O118–H231": 0.97, "Al127–O194": 2.12, "Al130–O227": 2.0}, "broken_bonds_angstrom": {"O118–Al130": 3.43, "Al133–O165": 2.89, "Al133–O217": 3.11, "Al150–O196": 3.0}}, {"eV_higher": 0.41, "net_spin_moment_mu_B": 0, "new_bonds_angstrom": {"O99–H231": 0.98}, "broken_bonds_angstrom": {"In44–O99": 2.81}}, {"eV_higher": 0.46, "net_spin_moment_mu_B": 0, "new_bonds_angstrom": {"O104–H231": 0.98}, "broken_bonds_angstrom": {"In34–O104": 2.64}}, {"eV_higher": 0.59, "net_spin_moment_mu_B": 0, "new_bonds_angstrom": {"O104–H231": 0.98}, "broken_bonds_angstrom": {"In41–O104": 2.91}}, {"eV_higher": 0.67, "net_spin_moment_mu_B": 0, "new_bonds_angstrom": {"O98–H231": 0.98}, "broken_bonds_angstrom": {"In38–O98": 2.86}}]}}, {"charge": "0", "formation_energy_eV": {"HSE06": 2.55, "HISS": 2.6, "r²SCAN": 2.39}, "in_HSE06": {"net_spin_moment_mu_B": 1, "atoms": [{"atom": "H231", "bonds_angstrom": {}, "iao_charge": 0.05}], "largest_move_of_a_host_atom_angstrom": {"within 5 Å": 0.06, "beyond": 0.03}, "hirshfeld_spins": {"H231": 0.44, "O99": 0.12, "O86": 0.09}, "hyperfine_couplings_MHz": [{"atom": "H231", "isotope": "H-1", "isotropic": 1195.7, "principal_values": [1193.3, 1195.2, 1198.5]}, {"atom": "In45", "isotope": "In-115", "isotropic": -134.3, "principal_values": [-142.7, -140.4, -119.8]}, {"atom": "In47", "isotope": "In-115", "isotropic": -136.0, "principal_values": [-140.9, -138.2, -128.9]}, {"atom": "O99", "isotope": "O-17", "isotropic": -50.9, "principal_values": [-91.7, -30.6, -30.4]}], "localised_orbitals": [{"eV": 0.3, "spin": "up", "filling": 1.0, "share_on_the_near_atoms": 0.76, "largest_shares": {"H231": 0.31, "O99": 0.18, "O86": 0.13, "O88": 0.05}}, {"eV": 3.17, "spin": "down", "filling": 0.0, "share_on_the_near_atoms": 0.64, "largest_shares": {"H231": 0.32, "O99": 0.07, "O86": 0.06}}], "included_correction_for_periodic_images_eV": 0.0, "near_atoms_angstrom": {"H231": [0.0, 0.0, 0.0], "O99": [0.61, 2.03, -0.3], "O86": [-2.11, -0.31, -0.76], "In35": [-0.97, 1.26, -1.63], "In45": [-1.26, -1.63, 0.97], "In47": [1.68, 0.94, 1.27], "O118": [0.55, -0.81, 2.25], "O98": [2.57, -0.24, -0.26], "O104": [0.22, -2.57, -0.26], "O84": [0.16, -0.29, -2.6], "In33": [1.58, -1.64, -1.61], "O216": [-0.08, 1.76, 2.36], "O194": [-2.38, -0.13, 1.91], "O102": [-2.17, 2.51, -0.22], "Al127": [-0.15, 0.37, 3.38], "In44": [-0.68, 3.38, 1.04], "In42": [-3.47, 0.91, 0.49]}}, "change of HSE06's formation energy in a cell of twice the area, eV": 0.0}, {"charge": "−1", "formation_energy_eV": {"HSE06": 4.74, "HISS": 5.28, "r²SCAN": 3.89}, "in_HSE06": {"net_spin_moment_mu_B": 0, "atoms": [{"atom": "H231", "bonds_angstrom": {"In45": 1.878}, "iao_charge": -0.25}, {"atom": "Al128", "bonds_angstrom": {"O221": 1.756, "O213": 1.796, "O196": 1.807, "O228": 1.824}, "bond_angles_degrees": [94.5, 94.9, 100.9, 104.8, 126.5, 139.4], "iao_charge": 1.35, "iao_charge_in_the_clean_stack": 1.32}, {"atom": "O204", "bonds_angstrom": {"Al150": 1.798, "Al157": 1.899, "Al139": 2.027}, "bond_angles_degrees": [91.8, 96.6, 162.1], "iao_charge": -0.89, "iao_charge_in_the_clean_stack": -0.88}, {"atom": "Al133", "bonds_angstrom": {"O180": 1.869, "O217": 1.885, "O210": 1.931, "O221": 1.996, "O165": 1.997, "O230": 2.112}, "iao_charge": 1.32, "iao_charge_in_the_clean_stack": 1.32}, {"atom": "O196", "bonds_angstrom": {"Al158": 1.771, "Al128": 1.807, "Al150": 2.056}, "bond_angles_degrees": [97.5, 118.4, 144.1], "iao_charge": -0.89, "iao_charge_in_the_clean_stack": -0.88}], "new_bonds_angstrom": {"In45–H231": 1.88, "Al133–O230": 2.11, "Al139–O204": 2.03}, "broken_bonds_angstrom": {"Al128–O204": 2.7, "Al133–O196": 2.95}, "largest_move_of_a_host_atom_angstrom": {"within 5 Å": 0.3, "beyond": 0.53}, "localised_orbitals": [{"eV": 1.41, "spin": "both", "filling": 1.0, "share_on_the_near_atoms": 0.86, "largest_shares": {"H231": 0.4, "O86": 0.12, "O99": 0.09, "O104": 0.07}}], "included_correction_for_periodic_images_eV": 0.05, "near_atoms_angstrom": {"H231": [-0.02, -0.1, 0.1], "In45": [-1.12, -1.44, 0.83], "In35": [-0.89, 1.21, -1.51], "In47": [1.61, 0.92, 1.22], "O99": [0.65, 2.15, -0.27], "O86": [-2.26, -0.24, -0.86], "O118": [0.65, -0.77, 2.37], "O98": [2.59, -0.22, -0.26], "O84": [0.16, -0.3, -2.62], "O104": [0.27, -2.64, -0.3], "In33": [1.57, -1.62, -1.59], "O216": [-0.09, 1.81, 2.4], "O194": [-2.34, -0.06, 1.92], "O102": [-2.16, 2.53, -0.18], "Al127": [-0.15, 0.4, 3.4], "In44": [-0.67, 3.42, 1.03], "In42": [-3.49, 0.91, 0.49], "O180": [-3.14, 1.9, 4.7], "O230": [-0.26, 2.13, 6.36], "O210": [-1.99, 0.21, 6.83], "Al133": [-2.37, 2.05, 6.4], "O217": [-2.0, 3.87, 6.05], "Al158": [5.05, -0.79, 6.57], "O165": [-1.82, 1.97, 8.32], "O221": [-3.98, 2.88, 7.24], "O196": [-4.38, 0.35, 7.73], "Al150": [-2.59, -0.15, 8.59], "Al128": [-4.62, 1.93, 8.57], "O213": [3.81, 1.8, 9.06], "O204": [-3.44, 0.1, 10.16], "O228": [-3.84, 2.93, 9.87], "Al157": [-4.33, -1.57, 10.01], "Al139": [-3.8, 0.39, 12.13]}}, "change of HSE06's formation energy in a cell of twice the area, eV": -0.05, "higher_forms_without_the_electronic_search": {"r²SCAN": [{"eV_higher": 0.05, "net_spin_moment_mu_B": 0, "new_bonds_angstrom": {"In45–H231": 1.9}}, {"eV_higher": 0.54, "net_spin_moment_mu_B": 0, "new_bonds_angstrom": {"In43–H231": 1.86, "Al130–H231": 1.73, "Al133–O230": 2.05, "Al139–O204": 2.01}, "broken_bonds_angstrom": {"In43–O113": 2.81, "Al128–O204": 2.74, "Al133–O196": 3.01}}]}}], "agreement_of_the_functionals": {"formation_energies_of_one_sign": "3 of 3"}, "run_times": ["r²SCAN relaxation in our DFT code, 28 runs (230 to 231 atoms): 56 to 858 s each on 16 vCPUs (AMD EPYC, AMD EPYC 9755, Intel Xeon, Intel Xeon 6975P-C).", "search of the defect's forms with the learned potential PET-MAD, 2 runs (231 atoms): 207 to 300 s each on 16 vCPUs (AMD EPYC, Intel Xeon).", "r²SCAN single point with a search for lower states in our DFT code, 4 runs (230 to 231 atoms): 100 to 316 s each on 16 vCPUs (AMD EPYC, Intel Xeon).", "r²SCAN rough single points on the proposed forms in our DFT code, 8 runs (231 atoms): 72 to 321 s each on 16 vCPUs (AMD EPYC, Intel Xeon).", "r²SCAN relaxation in our DFT code, 2 runs (230 to 231 atoms): 10 to 15 s each on one H100.", "relaxations with a learned potential, and not DFT, 6 runs (231 atoms): 7 to 20 s each on one shared H100.", "HSE06 relaxation in our DFT code, 4 runs (230 to 231 atoms): 186 to 1,356 s each on 16 vCPUs (AMD EPYC, Intel Xeon).", "HSE06 single point with a search for lower states in our DFT code, 4 runs (230 to 231 atoms): 371 to 803 s each on 32 vCPUs (AMD EPYC, Intel Xeon).", "HISS single point with a search for lower states in our DFT code, 3 runs (231 atoms): 44 to 50 s each on one H100.", "HISS single point with a search for lower states in our DFT code (230 atoms): 462 s on 32 vCPUs (AMD EPYC).", "TASK single point with a search for lower states in our DFT code, 3 runs (231 atoms): 11 to 12 s each on one H100.", "TASK single point with a search for lower states in our DFT code (230 atoms): 94 s on 16 vCPUs (AMD EPYC).", "HSE06 single point with a search for lower states in our DFT code, 3 runs (231 atoms): 50 to 109 s each on one H100.", "HSE06 relaxation in our DFT code (460 atoms): 26 s on one H200.", "HSE06 relaxation in our DFT code, 3 runs (461 atoms): 30 to 58 s each on one H100."]}